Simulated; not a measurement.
{"formula": "CoCrSbO6", "space_group": "P4_2nm", "property": "lattice thermal conductivity", "of": {"temperature_K": 300}, "method": {"name": "the phonons' Boltzmann equation with three-phonon, four-phonon and isotope scattering but none by spins, and wave-like tunnelling between branches, on forces from r²SCAN+U", "program": "The DFT code, phono3py 4.13 and FourPhonon 1.3, with our own scripts for the force constants", "known_error": "In our test of r²SCAN near 300 K on 44 crystals that are bonded in three dimensions, it lay typically 13% above single crystals' measured values and 50% above polycrystals', and one in ten was off by a factor of 2. None of those was a metal or a magnet, or held hydrogen."}, "notes": ["The conductivity is a mean over directions, for the perfect lattice as it is at 0 K, whether or not that survives to this temperature.", "The force constants were fitted to the forces in 40 randomly displaced supercells, with Born charges found by perturbation theory with PBEsol+U, on the crystal as relaxed in that, with a U of 3.32 eV on Co and 2.8 eV on Cr.", "The strongest bonds set the cubic forces' share, which says little of a loosely held atom.", "The carriers' medians are weighted by the heat that each mode carries, and that of the free path needn't be the product of the other two. These medians follow whichever modes still carry the heat, so more scattering can raise them.", "Branches are counted from the lowest at each wavevector.", "The phonons' mesh has 405 wavevectors, and a listed mode's share of the heat is that of all its equivalent wavevectors together. The modes nearest Γ also stand for the longer waves that the mesh misses, so their shares, and those of the lowest frequencies, depend on the mesh.", "Tunnelling between branches is in the conductivity, and is left out of the shares of the heat and of the medians.", "The grains' walls are taken to scatter every phonon. The values by axis within one grain include tunnelling.", "The crystal is taken as perfectly ordered, and any mixing of its elements on one kind of site, as in a solid solution, would usually lower the conductivity, and greatly if their masses differ widely.", "The heat capacity and the diffusivity too are the vibrations' alone.", "Wavevectors q are in the reciprocal axes of the conventional cell.", "The values leave out spin–orbit coupling.", "The remaining notes are on the crystal's structure and ground state.", "r²SCAN+U can choose the wrong magnetic order, or give one to a crystal that really has none."], "structure": {"cell": {"a": 4.482, "c": 8.942}, "sites": [["Co", "2a", 0, 0, 0], ["Cr", "2a", 0, 0, 0.3331], ["Sb", "2a", 0, 0, 0.6657], ["O", "4c", 0.1886, 0.1886, 0.1666], ["O", "4c", 0.1995, 0.1995, 0.8372], ["O", "4c", 0.1979, 0.1979, 0.4956]], "relaxed_in": "r²SCAN+U (U = 2.3 eV on Co and 1 eV on Cr)", "starting_structure": "a calculated one from the Alexandria database"}, "values": {"conductivity_W_per_m_K": 21, "conductivity_by_axis_W_per_m_K": {"a": 21, "b": 21, "c": 23}, "isotopically_pure_conductivity_W_per_m_K": 22, "conductivity_in_100_nm_grains_W_per_m_K": 12, "conductivity_by_axis_within_one_100_nm_grain_W_per_m_K": {"a": 12, "b": 12, "c": 12}, "frequency_below_which_heat_is_carried_in_100_nm_grains_cm-1": {"50%": 130, "90%": 297}, "percent_of_heat_by_the_lowest_three_branches_in_100_nm_grains": 56, "lattice_thermal_diffusivity_mm2_per_s": 7.3, "isochoric_heat_capacity_MJ_per_m3_K": 2.92, "heat_carriers": {"median_free_path_nm": 64, "median_speed_km_per_s": 4.0, "median_lifetime_ps": 13, "percent_of_heat_capacity_that_carries_half_the_heat": 1.2}, "frequency_below_which_heat_is_carried_cm-1": {"50%": 98, "90%": 246}, "percent_of_heat_by_frequency_cm-1": {"0 to 50": 14, "50 to 100": 39, "100 to 150": 23, "150 to 200": 11, "200 to 250": 3, "250 to 300": 4, "300 to 350": 3, "over 350": 3}, "percent_of_heat_by_branch": {"1": 29, "2": 19, "3": 22, "4": 4, "5": 9, "6": 2, "7 to 54": 15}, "modes_that_carry_the_most_heat": [{"branch": 3, "at": "q = (0, 0, 1/5)", "equivalent_wavevectors": 2, "frequency_cm-1": 65, "speed_km_per_s": 8.7, "lifetime_ps": 89, "percent_of_heat": 6.0}, {"branch": 3, "at": "q = (1/9, 0, 0)", "equivalent_wavevectors": 4, "frequency_cm-1": 57, "speed_km_per_s": 6.7, "lifetime_ps": 43, "percent_of_heat": 4.0}, {"branch": 1, "at": "q = (1/9, 0, 1/5)", "equivalent_wavevectors": 8, "frequency_cm-1": 47, "speed_km_per_s": 4.2, "lifetime_ps": 65, "percent_of_heat": 3.8}, {"branch": 3, "at": "q = (1/9, 0, 1/5)", "equivalent_wavevectors": 8, "frequency_cm-1": 85, "speed_km_per_s": 7.4, "lifetime_ps": 20, "percent_of_heat": 3.8}, {"branch": 1, "at": "q = (1/9, 0, 0)", "equivalent_wavevectors": 4, "frequency_cm-1": 34, "speed_km_per_s": 4.1, "lifetime_ps": 80, "percent_of_heat": 2.8}, {"branch": 1, "at": "q = (2/9, 1/9, 1/5)", "equivalent_wavevectors": 16, "frequency_cm-1": 73, "speed_km_per_s": 4.6, "lifetime_ps": 21, "percent_of_heat": 2.2}, {"branch": 2, "at": "q = (1/9, 1/9, 1/5)", "equivalent_wavevectors": 8, "frequency_cm-1": 68, "speed_km_per_s": 4.9, "lifetime_ps": 29, "percent_of_heat": 2.1}, {"branch": 2, "at": "q = (1/9, 0, 1/5)", "equivalent_wavevectors": 8, "frequency_cm-1": 58, "speed_km_per_s": 5.4, "lifetime_ps": 21, "percent_of_heat": 2.0}], "heat_capacity_weighted_anharmonic_linewidth_percent_of_frequency": 0.86, "cubic_forces_at_classical_thermal_displacements_percent_of_harmonic": 13, "four_phonon_percent_of_heat_carrying_phonons_scattering": 2, "tunnelling_percent_of_conductivity": 2}, "ground_state": {"method": "r²SCAN+U", "program": "dft", "energy_above_hull_meV_per_atom": 54, "magnetic_order": "antiferromagnetic"}, "notes_on_the_results": {"notes": ["The forces are those of the antiferromagnetic state that was calculated, at 0 K. Its spins or orbitals then have less symmetry than the crystal, so the fit averages the force constants over their domains, and misses the harmonic forces by 2.3%. Heat that the spins carry is left out, and so is their scattering of phonons. That scattering would lower the lattice's part, above all where the spins are disordered. In our test at 300 K, MnF₂, MnO and MnTe, and NiO and Fe₂O₃ with a U, came out at 0.7 to 1.4 times their measured conductivities, but Cr₂O₃ at 3.4 times.", "The conductivity would be 2% higher without four-phonon scattering, and unchanged in the relaxation-time approximation.", "Our own correction for the longest sound waves, which phono3py's mesh samples poorly, gives 14% of the conductivity.", "By the fitted force constants, the lowest optical mode at Γ is 123 cm⁻¹, moving the atoms mostly perpendicular to c, with 74% of its kinetic energy on Sb and 11% on Cr; and the lowest mode of the waves that double the cell, at Z, is 66 cm⁻¹, moving the atoms mostly perpendicular to c, with 47% of its kinetic energy on Sb, 23% on O, 15% on Cr and 15% on Co. A mode can be low because its atoms are heavy, so these shares needn't show which atom is held most loosely.", "A separate calculation of its harmonic spectrum, by frozen waves, found no imaginary mode at its own wavevectors.", "The remaining notes are on the crystal's structure and ground state.", "In our tests on oxides of tetravalent or pentavalent Cr, so narrow a gap in r²SCAN with a U was typically a quarter of HSE06's. So it may be several times too narrow, though the only one that we could set against measurement was too wide."]}, "run_times": {"this_property": ["Drawing of randomly displaced supercells: 3 s on 4 vCPUs (Intel Xeon).", "r²SCAN+U single point, 44 runs (spin-polarised): from 59 s (108 atoms, 6 k-points) to 12 min (180 atoms, 12 k-points) on 16 vCPUs, summing to 2.9 h.", "PBEsol+U single point, 2 runs (36 atoms, 32 k-points, spin-polarised): 15 to 26 s each on 4 vCPUs (AMD EPYC).", "PBEsol+U single point, 2 runs (36 atoms, spin-polarised): 25 s (147 k-points) and 33 s (6×6×6 k-mesh) on 16 vCPUs.", "PBEsol+U search for the lowest filling of the orbitals (36 atoms, 9 k-points, spin-polarised, light settings): 7.2 min on 4 vCPUs (AMD EPYC).", "PBEsol+U relaxation (36 atoms, 75 k-points, spin-polarised, 7 steps): 34 s on 16 vCPUs (AMD EPYC).", "PBEsol+U single point with band energies, 2 runs (36 atoms, 147 k-points, spin-polarised): 38 s (bands at 18 k-points) and 50 s (bands at 40 k-points) on 16 vCPUs (AMD EPYC).", "PBEsol+U DFPT permittivity and Born charges with their ground state (36 atoms, 147 k-points, further k-points of its own for the field's response, spin-polarised): 2.6 min on 16 vCPUs (AMD EPYC).", "phono3py and FourPhonon, phonon Boltzmann transport with three-phonon scattering and randomly sampled four-phonon processes, after a fit of force constants to given forces (18 atoms, 405 three-phonon q-points): 3.0 min on 16 vCPUs (AMD EPYC).", "Together these used 49 vCPU-hours."]}}